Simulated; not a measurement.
{"what": "the O 1s and Si 2p XPS lines at a defect", "defect": "a dangling bond on O, backed by one Si", "place": "7.4 Å into the amorphous SiO₂ from interface 1, Si(001) under SiO₂", "stack": "SiO₂ on Si(001) (model 4)", "series": ["XPS lines: the dangling bonds of one stack, in a stack of SiO₂ on Si(001) (model 4)"], "model": "The clean cell has 280 atoms and is 11.5 × 11.5 Å in the plane. It repeats 18 Å of Si and 16 Å of amorphous SiO₂, with no vacuum. In the plane the Si has r²SCAN's lattice constant (a = 5.444 Å). The film is one small, fully bonded network of about 2.2 g/cm³, which stands in for the glass. The channel's atoms with one, two and three bonds to O number 1, 5 and 6 at interface 1, and 3, 2 and 6 at interface 2. The cell is one of 48 networks that were annealed by switching bonds under a model of springs, with six H atoms on chosen sorts of site. The learned potential PET-MAD relaxed the lowest, and r²SCAN chose among eight for a low energy, a clean gap, a small field in the channel and a usual density. The cell was aged until 47 anneals and pushes with PET-MAD proposed nothing that r²SCAN put 0.01 eV lower. r²SCAN then relaxed its atoms and its period. A real interface has many local structures, and this is only one.", "method": "XPS binding energies by ΔSCF in VASP 6.6.1, with plane waves to 420 eV and PAW potentials, in the screened hybrid HSE06, the meta-GGA r²SCAN and the GGA PBEsol, each self-consistent. A binding energy is the total energy with one core electron taken from one atom, less the ground state's, with the atoms held. The valence electrons relax about the hole. The hole is spherical and has no spin, and the other core electrons are frozen, so there are no multiplets, spin–orbit splittings, satellites or widths. The structures were relaxed beforehand in our DFT code's HSE06. The runs have the one k-point (¼, ¼, ¼). The electron leaves the cell, and the hole's periodic images are removed by this study's own solution of Komsa and Pasquarello's model, with the layers' calculated optical permittivities. That leaves a lone hole at its nearest interface, with the thick layer on each side going on for ever, and with any layer of under 8.5 Å between them as it is. No layer has free carriers. The defect has the lowest form that a search found near its site, from starts that were built by rule or proposed by learned potentials. It's named as it was built, and its bonds show what it became. Only a few of the added and near atoms have a hole. Most near ones were picked for a bond to an added atom or for the largest change of their potential in our DFT code, so they aren't typical. Each charge has the spin that a search for lower electronic states found in our DFT code, and keeps it with the hole. Of the charges that stayed at the defect, those given are up to three that HSE06 has lowest as the Fermi level crosses the gap of Si, with the one at its top, and the neutral one of a bare O vacancy. None under −4 was tried, and those over +4 only for some impurities and added protons. The defect's own images are removed by that model too, with static permittivities, and its cell is lined up with the clean stack at the far atoms. The PAW files are H, O and Si_GW. VASP's warning from BRMIX comes once, as a charged cell's run starts from neutral atoms' densities, and is harmless there. Where mixing didn't settle, a run went on by direct minimisation, and any error from FEXCP is that first try's.", "known_errors": "Against measurements, this study's HSE06 values (r²SCAN's at metals) were off on average by 0.32 eV (28.4%) in 55 shifts of atoms at interfaces or defects (with the right sign in 50 of the 51 of 0.3 eV or more), 0.33 eV (12.1%) in 16 shifts between layers (with the right sign in 16 of the 16 of 0.3 eV or more) and 0.42 eV (42% of a typical shift of 1 eV) in 38 lines counted from another element's or from a metal's Fermi level. Our marks are 25% with nine right signs in ten for each of the first two groups, and 0.5 eV for the third. By those, the first misses. Without GeO₂'s values, whose miss led us to change Ge's PAW file, the first group was 0.29 eV (26.6%) off, and the first misses. 49 more measured values have no calculated one. A measured peak's assignment to a bonding is itself often inferred, and some were measured on another shell, as Ga's and Ge's 3d. Of the shifts in the first two groups, O's 12 were 0.50 eV (32.1%) off; Si's 36 were 0.20 eV (10.8%) off. As a test of the frozen core, HSE06's shifts between gas molecules were set against all-electron ΔSCF in PySCF: O 1s was, on average over 15 shifts, 0.02 eV (1%) off; Si 2p was, on average over 5 shifts, 0.26 eV (12%) too large. In r²SCAN, a cell of twice the area moved six shifts in three clean stacks by up to 0.04 eV (4% of a shift of 1 eV), and a 4 × 4 mesh of k-points by up to 0.01. A shift between two layers includes this model's interface dipole. Its error can only be judged from the band offsets, which have the functional's own error too. In our DFT code's HSE06 its barrier for holes from Si into amorphous SiO₂, as a mean over its interfaces, is 0.81 eV (18%) under the median of 4 laboratories' measurements. Over this study's defects the size checks average 0.02, 0.03 and 0.07 eV at charges 0, ±1 and ±2 (about 9, 3 and 6% of the initial-state changes), though far-reaching forms have none. At ±3 and ±4, where few have one, the correction for the defect's images averages 0.4 eV (25%). No higher charge has one, so those are the least sure. ", "notes": ["With the defect in charge 0, the far atoms' levels scatter by up to 0.18 eV about the model of its charge (18% of a shift of 1 eV), so the correction and line-up that all its values share are less sure.", "The Fermi levels given are this cell's. With the changes of HSE06's energies in a cell of twice the area, another charge is the lowest over 1% of the gap, and charge 0 is never the lowest.", "An unpaired electron splits the lines of the atoms that it lies on, and the values are of the mean.", "No value is given where the hole pulls an empty level under the filled ones, and draws electrons into it, which sudden photoemission need not do. That is so in HSE06 for O125 in charge 0 and Si142 in charge 0.", "No value is given where the ground state's electrons don't lie as in the state that was relaxed. That is so in r²SCAN and PBEsol for O125 in charge 0 and Si142 in charge 0."], "conventions": "A shift is positive where the binding energy is higher, and counts from a layer's mean line in the clean stack: O 1s from that of the amorphous SiO₂ and Si 2p from that of the Si. A mean line is that of the layer's regular inner atoms, with their mean initial state and the mean screening of up to three of them. A shift's initial-state part is that of the core's Kohn–Sham level in the ground state, and its final-state part is the rest, which comes from how the hole is screened. Each binding energy is calculated as a difference from the same line in a gas, and put on an absolute scale by the measured O 1s at 539.9 eV in H₂O (as given in Huang, J. Chem. Theory Comput., 20, 7990, 2024) and Si 2p at 107.3 eV in SiH₄ (as given in Ozaki, arXiv:1607.05544, 2016). A shift uses no measured value. The valence edge of Si is its bulk's, at the layer's middle in the clean stack, in each functional's own bands, and a crystal's includes spin–orbit coupling. Its distance from this cell's last filled level is our DFT code's, with r²SCAN's for PBEsol. A measurement from the Fermi level is higher by that level's height over the edge. An IAO charge is an atom's charge in our DFT code's intrinsic atomic orbitals, in HSE06, without the hole. Atoms keep their numbers in the clean stack. A depth counts from the plane that divides two layers, which an interface's own atoms can lie on either side of. Both interfaces are Si(001) under SiO₂. Added atoms follow the last. A change is an atom's binding energy with the defect, less its own in the clean stack. Places in Å count from the defect's centre, with z across the layers. A size check is what a cell of twice the area, relaxed again, would add to a line's initial-state part, going by the potential at that atom in our DFT code's HSE06. The values don't include it.", "mean_lines_of_the_clean_stack": [{"line": "Si 2p", "layer": "Si", "inner_atoms": 81, "of_which_a_hole_counts_in_the_mean": 1, "shift_eV": "the zero", "Si 2p binding energy from the valence edge of Si, eV": {"HSE06": 99.18, "r²SCAN": 99.32, "PBEsol": 99.65}, "standard_deviation_of_their_initial_state_shifts_in_PBEsol_eV": 0.1, "slope_of_the_layer's_initial_state_shifts_along_z_in_PBEsol_eV_per_nm": 0.07, "part of the line that is screening by the other layers, in the continuum model, eV": 0.02}, {"line": "Si 2p", "layer": "amorphous SiO₂", "inner_atoms": 27, "of_which_a_hole_counts_in_the_mean": 3, "shift_eV": {"HSE06": 4.06, "r²SCAN": 4.19, "PBEsol": 3.8}, "Si 2p binding energy from the valence edge of Si, eV": {"HSE06": 103.25, "r²SCAN": 103.51, "PBEsol": 103.45}, "standard_deviation_of_their_initial_state_shifts_in_PBEsol_eV": 0.15, "slope_of_the_layer's_initial_state_shifts_along_z_in_PBEsol_eV_per_nm": 0.17, "part of the line that is screening by the other layers, in the continuum model, eV": -0.18}, {"line": "O 1s", "layer": "amorphous SiO₂", "inner_atoms": 60, "of_which_a_hole_counts_in_the_mean": 3, "shift_eV": "the zero", "O 1s binding energy from the valence edge of Si, eV": {"HSE06": 532.27, "r²SCAN": 532.61, "PBEsol": 532.78}, "standard_deviation_of_their_initial_state_shifts_in_PBEsol_eV": 0.14, "slope_of_the_layer's_initial_state_shifts_along_z_in_PBEsol_eV_per_nm": 0.17, "part of the line that is screening by the other layers, in the continuum model, eV": -0.17}], "the_same_atoms_in_the_clean_stack": [{"atom": "O125", "place": "7.5 Å into the amorphous SiO₂ from interface 1", "bonds_angstrom": {"H126": 0.961, "Si142": 1.605}, "bond_angles_degrees": [121], "iao_charge": -0.85, "O 1s shift, eV": {"HSE06": 0.05, "r²SCAN": 0.03, "PBEsol": -0.01}, "parts_of_PBEsol's_shift_eV": {"initial_state": -0.43, "final_state": 0.42}}, {"atom": "Si142", "place": "8.0 Å into the amorphous SiO₂ from interface 2", "bonds_angstrom": {"O125": 1.605, "O250": 1.613, "O188": 1.618, "O217": 1.634}, "iao_charge": 1.83, "Si 2p shift, eV": {"HSE06": 3.75, "r²SCAN": 3.87, "PBEsol": 3.5}, "parts_of_PBEsol's_shift_eV": {"initial_state": 1.01, "final_state": 2.49}}], "with_the_defect": [{"charge": "0", "net_spin_moment_mu_B": 1, "hirshfeld_spins_in_dft's_HSE06": {"O125": 0.89}, "Fermi levels at which our DFT code's HSE06 has it lowest of the charges that stayed at the defect, in eV over the valence edge of Si where that layer comes nearest, in a gap of 1.13 eV": [0.0, 0.01], "place": "7.4 Å into the amorphous SiO₂ from interface 1", "atoms_with_a_hole": [{"atom": "O125", "which": "0.0 Å from the defect's centre", "place": "7.4 Å into the amorphous SiO₂ from interface 1", "bonds_angstrom": {"Si142": 1.652}, "iao_charge": -0.48, "size_check_eV": 0.0}, {"atom": "Si142", "which": "1.7 Å from the defect's centre", "place": "8.0 Å into the amorphous SiO₂ from interface 2", "bonds_angstrom": {"O250": 1.603, "O188": 1.61, "O217": 1.624, "O125": 1.652}, "iao_charge": 1.83, "size_check_eV": 0.0}], "near_atoms_angstrom": {"O125": [0.0, 0.0, 0.0], "Si142": [0.31, -1.28, 1.0], "O188": [0.15, -2.56, 0.05], "O250": [1.81, -1.23, 1.58], "O217": [-0.67, -1.3, 2.29], "O193": [0.98, 2.82, 0.96], "O200": [-2.91, -0.76, 1.2], "O197": [-2.14, -0.57, -2.41], "O227": [2.18, 2.09, -1.32], "Si165": [-2.26, -1.61, 2.38], "H124": [-0.2, -1.96, -3.2], "Si156": [2.06, 3.21, -0.18], "O214": [-2.64, 2.06, -2.07], "Si110": [-3.27, 0.58, -2.24], "Si3": [0.96, -3.93, -0.25], "Si170": [2.64, -0.97, 2.93], "O219": [2.47, 0.58, 3.33]}}, {"charge": "−1", "net_spin_moment_mu_B": 0, "Fermi levels at which our DFT code's HSE06 has it lowest of the charges that stayed at the defect, in eV over the valence edge of Si where that layer comes nearest, in a gap of 1.13 eV": [0.01, 1.13], "place": "7.5 Å into the amorphous SiO₂ from interface 1", "atoms_with_a_hole": [{"atom": "O125", "which": "0.0 Å from the defect's centre", "place": "7.5 Å into the amorphous SiO₂ from interface 1", "bonds_angstrom": {"Si142": 1.526}, "iao_charge": -1.04, "O 1s shift, eV": {"HSE06": -5.45, "r²SCAN": -5.4, "PBEsol": -5.21}, "parts_of_PBEsol's_shift_eV": {"initial_state": -4.68, "final_state": -0.53}, "change_eV": {"HSE06": -5.49, "r²SCAN": -5.43, "PBEsol": -5.2}, "parts_of_PBEsol's_change_eV": {"initial_state": -4.25, "final_state": -0.95}, "size_check_eV": 0.02}, {"atom": "Si142", "which": "1.5 Å from the defect's centre", "place": "8.0 Å into the amorphous SiO₂ from interface 2", "bonds_angstrom": {"O125": 1.526, "O250": 1.665, "O188": 1.672, "O217": 1.693}, "iao_charge": 1.71, "Si 2p shift, eV": {"HSE06": 0.9, "r²SCAN": 1.06, "PBEsol": 0.78}, "parts_of_PBEsol's_shift_eV": {"initial_state": -1.62, "final_state": 2.4}, "change_eV": {"HSE06": -2.84, "r²SCAN": -2.82, "PBEsol": -2.72}, "parts_of_PBEsol's_change_eV": {"initial_state": -2.63, "final_state": -0.09}, "size_check_eV": 0.01}], "near_atoms_angstrom": {"O125": [0.0, 0.0, 0.0], "Si142": [0.24, -1.28, 0.79], "O188": [0.06, -2.72, -0.05], "O217": [-0.7, -1.51, 2.18], "O250": [1.75, -1.54, 1.45], "O193": [0.92, 2.78, 0.85], "O227": [2.13, 1.95, -1.44], "O200": [-2.99, -0.93, 1.09], "O197": [-2.23, -0.74, -2.55], "Si165": [-2.27, -1.76, 2.25], "Si156": [1.99, 3.07, -0.3], "Si170": [2.54, -1.15, 2.76], "O219": [2.35, 0.42, 3.13], "H124": [-0.25, -2.12, -3.31], "O214": [-2.7, 1.9, -2.2], "Si110": [-3.33, 0.42, -2.34], "Si174": [0.48, 3.45, 2.24]}, "PBEsol's initial-state changes of the near atoms' lines, with no hole, eV": {"O125 1s": -4.25, "Si142 2p": -2.63, "O188 1s": -1.55, "O217 1s": -1.57, "O250 1s": -1.5, "O193 1s": -1.2, "O227 1s": -0.84, "O200 1s": -0.88, "O197 1s": -0.56, "Si165 2p": -1.05, "Si156 2p": -0.8, "Si170 2p": -1.03, "O219 1s": -0.86, "O214 1s": -0.58, "Si110 2p": -0.52, "Si174 2p": -0.87}}], "agreement_of_the_functionals_on_the_changes": {"margin": 0.1, "all methods": {"on_each_atom's_sign": {"agree": 2, "disagree": 0}, "on_each_pair's_order": {"agree": 1, "disagree": 0}}, "r²SCAN against HSE06": {"on_each_atom's_sign": {"agree": 2, "disagree": 0}, "on_each_pair's_order": {"agree": 1, "disagree": 0}, "mean_difference": 0.04, "mean_absolute_difference_as_percent_of_the_mean_size": 1.0, "mean_absolute_difference_in_changes_between_atoms_as_percent_of_their_mean_size": 1.5}, "PBEsol against HSE06": {"on_each_atom's_sign": {"agree": 2, "disagree": 0}, "on_each_pair's_order": {"agree": 1, "disagree": 0}, "mean_difference": 0.205, "mean_absolute_difference_as_percent_of_the_mean_size": 4.9, "mean_absolute_difference_in_changes_between_atoms_as_percent_of_their_mean_size": 6.4}}, "median minutes for one hole on 32 CPUs, with each functional starting from the last one's orbitals": {"PBEsol": 6.1, "r²SCAN": 7.5, "HSE06": 31.4}, "run_times": ["single points of the ground state in VASP, in PBEsol, then r²SCAN, then HSE06, 3 runs (279 to 280 atoms): 2,875 to 17,671 s each on 32 vCPUs (AMD EPYC, Intel Xeon).", "single points with a core hole in VASP, in PBEsol, then r²SCAN, then HSE06, 13 runs (279 to 280 atoms): 1,581 to 4,889 s each on 32 vCPUs (AMD EPYC, Intel Xeon).", "single points with a core hole in VASP, in PBEsol, then r²SCAN (279 atoms): 1,369 s on 32 vCPUs (AMD EPYC)."]}